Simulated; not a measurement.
{"formula": "CaMnInCl5", "space_group": "C2/c", "property": "magnetic ordering temperature, exchange couplings and magnons", "method": {"name": "r²SCAN+U+rVV10 (U = 1.7 eV on Mn) fit to collinear orders' energies, with a classical Monte Carlo", "program": "The DFT code and UppASD 6.0.2", "known_error": "On oxides and fluorides with a U it was mostly too low, and came within a quarter of the measured ordering temperature for 7 of 9 in our first test but only 1 of 11 in a second, where it gave 0.1 to 2 times the measured one, and it was far too high for a ferromagnetic iodide."}, "notes": ["These values belong to the calculated collinear order, which may well not be the real one, and another order would have others.", "The couplings are from the energies of collinear orders, with the relaxed crystal held. 15 runs were made, in cells of up to 32 atoms. The k-meshes have 12 to 27 points.", "The model leaves out anisotropy, which can hold a collinear order against a small gain.", "The Curie–Weiss temperature is much rougher than an ordering temperature, and can have the wrong sign where couplings compete.", "A coupling's neighbours are the number of such pairs that an atom of its first site has, on average.", "With the same couplings, quantum spins S would have mean-field and Curie–Weiss temperatures (S + 1)/S times as large as these classical ones.", "With a U the couplings and magnons may still be too strong. Classical spins order too low, which can hide that in the temperature.", "The remaining notes are on the crystal's structure and ground state.", "In our tests on five chlorides and bromides, the gap in r²SCAN with a U was up to 1.5 eV too narrow.", "r²SCAN+U+rVV10 can choose the wrong magnetic order, or give one to a crystal that really has none."], "caution": "Some of these results are doubtful; see the notes after them.", "values": {"neel_temperature_K": null, "mean_field_temperature_K": null, "curie_weiss_temperature_K": -2.0, "model_keeps_the_order": false, "magnon_bandwidth_meV": null, "mean_spins_with_what_they_induce_μB": {"Mn": 5.0}, "chief_couplings": [{"pair": "Mn–Mn", "distance_Å": 5.42, "neighbours": 2, "spins": "opposed", "J_meV": -0.06}, {"pair": "Mn–Mn", "distance_Å": 6.42, "neighbours": 2, "spins": "opposed", "J_meV": -0.02}, {"pair": "Mn–Mn", "distance_Å": 7.39, "neighbours": 4, "spins": "parallel", "J_meV": -0.04}, {"pair": "Mn–Mn", "distance_Å": 7.78, "neighbours": 2, "spins": "opposed", "J_meV": -0.03}, {"pair": "Mn–Mn", "distance_Å": 8.77, "neighbours": 2, "spins": "parallel", "J_meV": -0.04}, {"pair": "Mn–Mn", "distance_Å": 9.01, "neighbours": 2, "spins": "opposed", "J_meV": -0.03}]}, "structure": {"cell": {"a": 8.765, "b": 11.9, "c": 9.586, "beta": 111.79}, "sites": [["Ca", "4a", 0, 0, 0], ["Mn", "4e", 0, 0.3207, 0.25], ["In", "4e", 0, 0.6603, 0.25], ["Cl", "4e", 0, 0.906, 0.25], ["Cl", "8f", 0.1252, 0.2063, 0.1193], ["Cl", "8f", 0.1853, 0.428, 0.4507]], "relaxed_in": "r²SCAN+U+rVV10 (U = 1.7 eV on Mn)", "starting_structure": "a calculated one from the Alexandria database"}, "ground_state": {"method": "r²SCAN+U+rVV10", "program": "dft", "energy_above_hull_meV_per_atom": 63, "magnetic_order": "antiferromagnetic", "kind_of_order_is_decided_in_this_method": false}, "notes_on_the_results": {"notes": ["They are fitted to E = −Σ J e·e over pairs of unit vectors, so a positive J favours parallel spins. There are 6 couplings, out to 9.0 Å, which take in those of longer bonds. The fit misses the energies by 0.00 meV per spin, where those energies span 0.33 meV per spin. One of the orders lies 0.05 meV per spin below the calculated order.", "All of one atom's couplings add up to: Mn +0.04 meV. In such a sum each counts as positive where it favours this order. In the model, parallel spins lie 0.27 meV per spin above this order, with the structure held.", "Cooled in UppASD, the model ends in a spiral or canted state, 0.08 meV per spin below this order. That gain is 81.1% of the cooled state's energy. In that state the Mn–Mn pairs at 7.39 Å that are parallel in this order have a mean cosine of 0.00, and the Mn–Mn pairs at 8.77 Å that are parallel in this order have a mean cosine of −1.00.", "In a classical Monte Carlo (UppASD) the cooled state orders at 0.43 K, against 0.77 K in mean field. Since that state isn't the collinear order that was calculated, neither of its temperatures is given as a value. The order's stiffness depends on distant couplings, which stand in for all longer ones, so the Monte Carlo's figure is rough.", "The remaining notes are on the crystal's structure and ground state.", "The magnetic order is undecided, since the lowest states are too close to rank with confidence.", "The gap depends on the order: in r²SCAN+U+rVV10 and on the same k-points, another state, with a net moment of 5.0 μB per formula unit, has a gap that is 0.06 eV narrower."]}, "run_times": {"this_property": ["r²SCAN+U+rVV10 single point, 15 runs (spin-polarised): from 7 s to 21 s (both of those: 32 atoms, 12 k-points) on 16 vCPUs, summing to 3.0 min.", "UppASD, classical Heisenberg Monte Carlo temperature scan with the model's ground state (2 spins and 14 couplings per cell, supercells of some thousands of spins): 21 s on 16 vCPUs (Intel Xeon).", "Together these used 54 vCPU-minutes."]}}